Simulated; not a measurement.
{"formula": "AuCrSe2", "space_group": "R-3m", "property": "Bader charges", "method": {"name": "r²SCAN, with Bader's analysis of the density", "program": "our DFT code", "known_error": "In our tests on over 100 crystals, our DFT code's and VASP's mean charges of an element differed by 0.01 e in the median, and by about 0.3 e at most, in perchlorates, where our DFT code's match a calculation with all the electrons."}, "notes": ["A Bader charge is not an oxidation state: in a salt it's usually smaller, and in an alloy it also counts how the atoms share the space.", "Our own script averages the atoms' charges, and gives any maximum of the density on a bond between two like atoms of a non-metal or metalloid to those atoms.", "The values leave out spin–orbit coupling.", "The remaining notes are on the crystal's structure and ground state.", "With spin–orbit coupling a gap in r²SCAN is usually too narrow, so it needn't be nearer the real one than the gap without.", "r²SCAN can choose the wrong magnetic order, or give one to a crystal that really has none."], "caution": "The crystal's structure or ground state is in some doubt; see the notes after the results.", "values": {"mean_charges_e": {"Au": 0.07, "Cr": 1.27, "Se": -0.67}, "mean_basin_volumes_Å3": {"Au": 29.1, "Cr": 10.6, "Se": 25.1}}, "structure": {"cell": {"a": 3.727, "c": 22.434}, "sites": [["Au", "3a", 0, 0, 0], ["Cr", "3b", 0, 0, 0.5], ["Se", "6c", 0, 0, 0.1076]], "relaxed_in": "r²SCAN", "starting_structure": "a calculated one from the Alexandria database"}, "ground_state": {"method": "r²SCAN", "program": "our DFT code", "energy_above_hull_meV_per_atom": 0, "magnetic_order": "antiferromagnetic"}, "notes_on_the_results": {"notes": ["The remaining notes are on the crystal's structure and ground state.", "Without a U, the gap in r²SCAN of a compound with moments on an open d shell can be several times too narrow."]}, "run_times": {"this_property": ["Our DFT code, r²SCAN single point with Bader charges (8 atoms, 200 k-points, spin-polarised): 20 s on 4 vCPUs (AMD EPYC)."]}}